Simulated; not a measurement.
{"formula": "LaAg2MnCl8", "space_group": "P-1", "property": "effective masses", "method": {"name": "r²SCAN+U+rVV10 without spin–orbit coupling or phonons, as the bare bands' conductivity masses, averaged over each edge's carriers at 300 K", "program": "The DFT code and BoltzTraP2 26.3.1"}, "notes": ["A carrier's mass is the harmonic mean over directions.", "The distance to the next band is the least at one k-point, among the states within 0.1 eV of the edge.", "A density-of-states mass is that of one band with both spins which would hold as many carriers.", "The moments are held in their order, which a real crystal may have lost at 300 K. Another order, even of nearly the same energy, can halve or double a heavy mass.", "Values are capped at 50 mₑ. A heavier mass is only rough, and the interpolation's noise can make it far too light.", "These masses can depend strongly on the U, and with the same U two codes differed by a quarter in one of our tests. Real carriers in such a crystal may hop as small polarons, which are left out.", "Coordinates of k are in the reciprocal axes of the conventional cell.", "The remaining notes are on the crystal's structure and ground state.", "In our tests on five chlorides and bromides, the gap in r²SCAN with a U was up to 1.5 eV too narrow.", "r²SCAN+U+rVV10 can choose the wrong magnetic order, or give one to a crystal that really has none."], "caution": "Some of these results are doubtful; see the notes after them.", "values": {"electron_mass_mₑ": 5.6, "electron_masses_by_direction_mₑ": {"at 5° from [110]": 2.0, "at 8° from [1−10]": 27, "normal to the ab plane": "over 50"}, "electron_density_of_states_mass_mₑ": 5.7, "effective_density_of_conduction_states_at_300_K_per_cm3": 3.4e+20, "conduction_bottom_at": "zone-boundary point k = (−0.5, 0.5, 0.5)", "distance_to_the_next_conduction_band_of_its_spin_eV": 2.95, "distance_to_the_conduction_bottom_of_the_other_spin_eV": 2.5, "hole_mass_mₑ": 3.3, "hole_masses_by_direction_mₑ": {"at 23° from the normal to the bc plane": 1.9, "at 8° from [10−1]": 4.0, "at 15° from b": 8.2}, "hole_density_of_states_mass_mₑ": 2.8, "effective_density_of_valence_states_at_300_K_per_cm3": 1.2e+20, "valence_top_at": "zone-boundary point k = (0.5, 0, −0.5)", "distance_to_the_next_valence_band_of_its_spin_eV": 0.02, "distance_to_the_valence_top_of_the_other_spin_eV": 0.06}, "structure": {"cell": {"a": 6.119, "b": 6.42, "c": 8.109, "alpha": 88.91, "beta": 107.95, "gamma": 102.63}, "sites": [["Ag", "2i", 0.2465, 0.5235, 0.7761], ["La", "1a", 0, 0, 0], ["Mn", "1b", 0, 0, 0.5], ["Cl", "2i", 0.2125, 0.8688, 0.3424], ["Cl", "2i", 0.2221, 0.3377, 0.5013], ["Cl", "2i", 0.2924, 0.9368, 0.8016], ["Cl", "2i", 0.2593, 0.4147, 0.0845]], "relaxed_in": "r²SCAN+U+rVV10 (U = 1.7 eV on Mn)", "starting_structure": "a calculated one from the Alexandria database"}, "ground_state": {"method": "r²SCAN+U+rVV10", "program": "dft", "energy_above_hull_meV_per_atom": 95, "magnetic_order": "ferromagnetic", "kind_of_order_is_decided_in_this_method": false}, "notes_on_the_results": {"notes": ["Electrons, whose edge lies at the zone-boundary point k = (−0.5, 0.5, 0.5): 2.04 mₑ at 5° from [110], 26.6 at 8° from [1−10] and 79 normal to the ab plane, with a harmonic mean of 5.55. Their density-of-states mass, that of one band with both spins which would hold as many carriers as all their valleys do, is 5.70 mₑ. At the edge's own wavevector, the next band of its spin lies 3.07 eV higher. Among the states within 0.1 eV of the edge, that vertical distance falls to about 2.95 eV. The other spin's edge lies about 2.50 eV higher.", "HSE06 puts the conduction bottom at zone-boundary point k = (0.5, −0.5, 0), so the electrons' masses may differ from these.", "The gap of these bands, 0.49 eV, is well under HSE06's, 1.51, but HSE06 can overstate the gaps of such compounds, so either may be the nearer.", "The real crystal may be a metal, without these band edges.", "The remaining notes are on the crystal's structure and ground state.", "The magnetic order is undecided, since the lowest states are too close to rank with confidence."], "on_the_method": {"known_error": "We have no test on magnets or on bands as narrow as its electrons' and holes', whose masses depend strongly on the functional and the U, and whose real carriers often hop as small polarons."}}, "run_times": {"this_property": ["r²SCAN+U+rVV10 single point with band energies, 5 runs (12 atoms, 144 k-points, spin-polarised): from 27 s (bands at 100 k-points) to 75 s (bands at 320 k-points) on 16 vCPUs (Intel Xeon), summing to 4.2 min.", "BoltzTraP2, band interpolation and Boltzmann transport (12 atoms, 9 bands, 598 irreducible k-points): 8 s on 4 vCPUs (AMD EPYC).", "Together these used 68 vCPU-minutes."]}}